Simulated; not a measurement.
{"formula": "Zn2Sn2Sb3As", "space_group": "C2", "property": "Seebeck coefficient against doping and temperature", "of": {"carriers": "holes"}, "method": {"name": "Boltzmann equation at a constant relaxation time, on HSE06's bands with spin–orbit coupling, as our own script fitted them to its levels and r²SCAN's", "program": "The DFT code and BoltzTraP2 26.3.1", "known_error": "In our tests on five undoped semimetals at 300 K, it had the wrong sign in two, and missed the measured coefficients by 8 to 79 μV/K, while it gave another, Fe₂VAl, a false gap of about 1 eV. In later tests with the DFT code on ScAs and WSi₂, whose bands overlap by over 1 eV, it had the right signs, and missed their small coefficients by up to 7 μV/K. In our tests on 16 doped crystals with gaps under 1 eV in r²SCAN, it missed 66 measured coefficients by 20 μV/K in the median, and nine in ten by under 70."}, "notes": ["BoltzTraP2 interpolated the bands from 301 k-points that symmetry leaves distinct, and misses further points near the edges by about 5 meV.", "The undoped values hang on the gap, and the coefficient above all on the assumption that electrons and holes have the same relaxation time. At 300 K they hold only for a perfect crystal, since a real one's defects can outnumber so few carriers.", "Each mass is that of one parabolic band with as many holes and the same conductivity or Seebeck coefficient. Those are of the holes alone, and count the undoped crystal's own among them.", "The values without an axis are for grains of all orientations side by side. In so low a symmetry the axes are the conductivity's principal ones, which are found anew at each doping and temperature.", "While one sign of carrier conducts, the coefficient depends on how the relaxation time changes with energy, and not on its length. The second set of values has scattering in proportion to the density of states, which in doped crystals missed measurements by more, nearly always falling short, and sometimes had the wrong sign.", "Doping only moves the Fermi level in the static crystal's bands, which is crude at 10²¹ per cm³. Phonon drag and polarons are left out, and whether the crystal can be so doped or so heated isn't calculated.", "The remaining notes are on the crystal's structure and ground state.", "With spin–orbit coupling a gap in r²SCAN+rVV10 is usually too narrow, so it needn't be nearer the real one than the gap without."], "caution": "Some of these results are doubtful; see the notes after them.", "structure": {"cell": {"a": 13.814, "b": 6.173, "c": 6.169, "beta": 116.41}, "sites": [["Zn", "4c", 0.1188, 0, 0.8542], ["Sn", "4c", 0.1221, 0.5256, 0.3826], ["Sb", "2a", 0, 0.2395, 0], ["Sb", "4c", 0.2496, 0.2633, 0.7794], ["As", "2b", 0, 0.7847, 0.5]], "relaxed_in": "r²SCAN+rVV10", "starting_structure": "a calculated one from the Open Quantum Materials Database"}, "values": {"net_doping_per_cm3": [1e+18, 1e+19, 1e+20, 1e+21], "seebeck_coefficient_microvolt_per_K": {"300 K": [318, 158, 69, null], "600 K": [372, 271, 130, null], "900 K": [-31, 298, 180, null]}, "seebeck_coefficient_with_scattering_by_density_of_states_microvolt_per_K": {"300 K": [222, 68, 30, null], "600 K": [-29, 156, 59, null], "900 K": [-189, 45, 89, null]}, "seebeck_coefficient_by_axis_microvolt_per_K": {"best conducting": {"300 K": [303, 140, 65, null], "600 K": [373, 253, 121, null], "900 K": [1, 290, 170, null]}, "second": {"300 K": [331, 174, 71, null], "600 K": [374, 283, 133, null], "900 K": [-46, 302, 184, null]}, "third": {"300 K": [355, 190, 76, null], "600 K": [368, 299, 140, null], "900 K": [-68, 308, 193, null]}}, "conductivity_over_relaxation_time_1e18_per_ohm_m_s": {"300 K": [0.13, 1.1, 7.9, null], "600 K": [0.11, 0.91, 7.6, null], "900 K": [0.4, 0.87, 7.3, null]}, "conductivity_over_relaxation_time_by_axis_1e18_per_ohm_m_s": {"best conducting": {"300 K": [0.23, 1.8, 11, null], "600 K": [0.16, 1.4, 10, null], "900 K": [0.51, 1.2, 9.5, null]}, "second": {"300 K": [0.11, 0.93, 7.8, null], "600 K": [0.098, 0.84, 7.5, null], "900 K": [0.39, 0.84, 7.2, null]}, "third": {"300 K": [0.055, 0.53, 5.4, null], "600 K": [0.061, 0.53, 5.2, null], "900 K": [0.28, 0.57, 5.1, null]}}, "undoped_seebeck_coefficient_microvolt_per_K": {"300 K": -377, "600 K": -198, "900 K": -137}, "undoped_seebeck_coefficient_with_scattering_by_density_of_states_microvolt_per_K": {"300 K": -587, "600 K": -290, "900 K": -192}, "undoped_seebeck_coefficient_by_axis_microvolt_per_K": {"best conducting": {"300 K": -251, "600 K": -141, "900 K": -107}, "second": {"300 K": -439, "600 K": -222, "900 K": -151}, "third": {"300 K": -515, "600 K": -265, "900 K": -168}}, "undoped_conductivity_over_relaxation_time_1e18_per_ohm_m_s": {"300 K": 0.0007, "600 K": 0.063, "900 K": 0.42}, "undoped_conductivity_over_relaxation_time_by_axis_1e18_per_ohm_m_s": {"best conducting": {"300 K": 0.00089, "600 K": 0.081, "900 K": 0.53}, "second": {"300 K": 0.0007, "600 K": 0.063, "900 K": 0.43}, "third": {"300 K": 0.00051, "600 K": 0.047, "900 K": 0.31}}, "undoped_carriers_of_each_sign_per_cm3": {"300 K": 1000000000000000.0, "600 K": 1.8e+17, "900 K": 1.6e+18}, "fermi_level_below_the_valence_band_top_eV": {"300 K": [-0.02, 0.05, 0.19, null], "600 K": [-0.13, 0.0, 0.17, null], "900 K": [-0.2, -0.08, 0.14, null]}, "conductivity_mass_in_electron_masses": {"300 K": [0.21, 0.26, 0.36, null], "600 K": [0.29, 0.31, 0.37, null], "900 K": [0.34, 0.35, 0.39, null]}, "seebeck_mass_in_electron_masses": {"300 K": [0.25, 0.31, 0.51, null], "600 K": [0.38, 0.41, 0.54, null], "900 K": [0.48, 0.5, 0.58, null]}, "highest_power_factor_over_relaxation_time_1e10_W_per_m_K2_s": {"300 K": 3.9, "600 K": 15, "900 K": 31}, "doping_at_that_power_factor_per_cm3": {"300 K": 6e+20, "600 K": 7e+20, "900 K": 8e+20}, "seebeck_coefficient_at_that_power_factor_microvolt_per_K": {"300 K": 32, "600 K": 60, "900 K": 83}, "with_a_coefficient_of_at_least_100_microvolt_per_K": {"highest_power_factor_over_relaxation_time_1e10_W_per_m_K2_s": {"300 K": 3.6, "600 K": 14, "900 K": 31}, "doping_at_that_power_factor_per_cm3": {"300 K": 4e+19, "600 K": 2e+20, "900 K": 5e+20}, "seebeck_coefficient_at_that_power_factor_microvolt_per_K": {"300 K": 101, "600 K": 101, "900 K": 100}}, "gap_of_these_bands_eV": 0.35}, "ground_state": {"method": "r²SCAN+rVV10", "program": "dft", "energy_above_hull_meV_per_atom": 11, "magnetic_order": "none"}, "notes_on_the_results": {"notes": ["The bands are r²SCAN's, corrected by a fit to HSE06's own levels at 53 k-points. Near the edges the fit misses a point that is left out of it by about 18 meV, on average.", "The bands have a gap of 0.35 eV, against a gap of 0.03 eV in r²SCAN with spin–orbit coupling. HSE06 was made self-consistent on a thin k-mesh, which can widen a narrow gap by about 0.05 eV.", "Within 0.3 eV of their top, the valence bands have maxima at Γ (one valley) and at Γ (one valley, 0.08 eV lower).", "The undoped crystal's own electrons and holes change the coefficient by 10 μV/K or more up to 10¹⁸ per cm³ at 600 K and up to 10¹⁹ at 900 K, and the second set's often at heavier doping and lower temperature too. Those values, of which some even have their sign reversed, hang on the gap, and on giving electrons and holes the same relaxation time.", "A null Seebeck coefficient at one doping is where the Fermi level would lie over 0.5 eV beyond the gap, which wasn't calculated.", "The highest power factor is sought among the dopings of 10¹⁷ to 10²¹ per cm³ that give the coefficient the carriers' own sign, and leave the Fermi level within 0.5 eV of the gap. At 300, 600 and 900 K its coefficient is under 100 μV/K in size, so the carriers' own conduction of heat would leave a poor thermoelectric.", "The remaining notes are on the crystal's structure and ground state.", "In r²SCAN+rVV10, a gap as narrow as this crystal's is often half the real one, or less."]}, "run_times": {"this_property": ["r²SCAN single point, 2 runs (8 atoms): 13 s (36 k-points) and 37 s (180 k-points) on 4 vCPUs (AMD EPYC).", "r²SCAN single point with band energies (8 atoms, 96 k-points, bands at 141 k-points): 21 s on 16 vCPUs (AMD EPYC).", "r²SCAN single point with band energies, 3 runs (8 atoms, 96 k-points, bands at 5 k-points): 19 to 20 s each on 4 vCPUs (AMD EPYC), summing to 58 s.", "r²SCAN+SOC single point with band energies, 6 runs (8 atoms, 75 k-points): from 17 s (bands at 6 k-points) to 62 s (bands at 128 k-points) on 16 vCPUs (AMD EPYC), summing to 3.8 min.", "Gaussian-process model of a hybrid's correction to the bands, 4 runs: 1 to 2 s each on 4 vCPUs (Intel Xeon), summing to 5 s.", "HSE06+SOC single point with band energies, 3 runs (8 atoms, 16 k-points, light settings): from 4.4 min (bands at 14 k-points) to 5.3 min (bands at 18 k-points) on 16 vCPUs (AMD EPYC), summing to 14 min.", "BoltzTraP2, band interpolation and Boltzmann transport (8 atoms, 14 bands, 301 irreducible k-points): 27 s on 4 vCPUs (Intel Xeon).", "BoltzTraP2, band interpolation and search for valleys (8 atoms, 14 bands, 301 irreducible k-points): 20 s on 4 vCPUs (Intel Xeon).", "Together these used 5.1 vCPU-hours."]}}